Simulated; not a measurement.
{"film": "amorphous In–Zn oxide (In:Zn = 1:5)", "defect": "one added H", "method": "Plane-wave PAW DFT in VASP 6.6.1, with the potentials In_d, Ga_d_GW, Zn, O and H, at 450 eV, in a periodic amorphous cell of about 72 metal atoms, made self-consistent at the one k-point (¼, ¼, ¼). Each run begins with a rough one in PBEsol, which in a charged cell gives a BRMIX warning, as it starts from neutral atoms. Every run is a single point at a structure that r²SCAN relaxed in our DFT code, in a cell that a learned potential had quenched. A defect's structure is a minimum from a search about one site. It needn't be the lowest there, nor its charge the stable one. The cell has one defect for about 100 O, and a uniform background cancels any charge. Its O are matched to the perfect film's by the least movement, which also names any vacant site, and a distance from the defect is from the nearest of that site and its H. r²SCAN and LAK are meta-GGAs, and HSE06 is a screened hybrid. A quadrupole coupling, as NMR sees it, is C_Q = eQV_zz/h, where V_zz is the largest principal value in size of the electric field gradient at the nucleus, with the atoms at rest and no spin. η is that tensor's asymmetry, from 0 to 1, and near 1 the sign of C_Q means little. Q is 2.85783 for ²H, −25.58 for ¹⁷O, 772 for ¹¹⁵In, 107 for ⁷¹Ga and 122 for ⁶⁷Zn, in mb (Pyykkö, Mol. Phys. 116, 1328, 2018), the last good to 8%. The cores are frozen, so their polarisation is left out. The atoms described are any H, any hydroxyl's O, the nearest metal to any H on metal and, where electrons are trapped, the nearby metal or pair of metals whose spheres gain most s electrons in r²SCAN. Beside an H, those must also match the metals that hold the electrons in our DFT code. If that leaves no O or no metal, the most changed one is added, which is that within 4 Å whose 1s level the defect moves most, up or down. In, Ga and Zn count as bonded to O within 2.65, 2.35 and 2.5 Å, and to H within 2.45, 2.2 and 2.25, and H to O within 1.3.", "film's_making": "The film is modelled by 6 cubic, periodic and stoichiometric cells of 150 atoms, with no surface and no hydrogen of their own. A learned potential cooled each from a melt, at 30 K/ps from 1,900 to 700 K, at no pressure. Most compositions were cooled more slowly, but those like this one then tend to crystallise. 2 more of this film's cells were dropped for beginning to crystallise. r²SCAN relaxed the cells to zero pressure, though a cube keeps a shear stress of about 1 GPa, and aged them: it put a vacancy (neutral, and +2) or a proton at each O, or a hydride beside each metal atom, relaxed, undid that and relaxed again, and kept any form that was over 0.04 eV lower with no O–O or metal–metal bond. A wider search can still find lower ones. A sputtered or ALD film isn't made so, and its structure may differ.", "known_errors": "Against PySCF's r²SCAN with all electrons in 11 small molecules, the gradients at In, Ga and Zn were on average 10 to 12% too small with the usual potentials, and 2 to 4% with semicore ones, which free the next s and p shells. With either they were about 4% too small at O, and 3% too large at H. In four cells of amorphous InGaZnO₄, semicore potentials raised In's by 10%, Ga's by 9% and Zn's by 4%. No value here is corrected for that. In five defects' cells with the usual potentials, a cutoff of 600 eV or four k-points moved an element's in r²SCAN by under 1% on average. No larger cell was tried, and no second code has repeated a film.", "lab_check": "Against seven measured couplings of Zn, Ga and O in crystalline oxides and hydroxides, r²SCAN's median miss was 20%, which misses our bar of 15%, LAK's 20% and HSE06's 18%. r²SCAN's were 20 to 26% too small at three Ga, 43% at the one Zn, and up to 17% too large at three O. With semicore potentials, which we tried afterwards, its median miss was 18%. We found none at In or H, or in a film.", "series": "Quadrupole couplings: added H atoms in amorphous In–Zn oxide (In:Zn = 1:5)", "cell": {"name": "cell 4, site 79", "atoms_with_no_defect": "In12 Zn60 O78", "side_Å": 12.29, "film's_density_g/cm³": 5.92}, "charge": "+1", "hydrogen_is": "a hydroxyl", "atoms_within_4_Å_of_the_defect_or_described_below,_by_their_numbers_in_this_cell,_xyz_in_Å": "H 150: 0.00 0.00 0.00; O 110: -0.69 0.63 -0.37; O 85: 1.29 -0.84 0.30; Zn 16: 1.76 1.00 0.97; Zn 62: -2.09 -0.75 -0.54; Zn 61: 0.51 1.51 -1.80; Zn 30: -1.16 1.98 1.05; Zn 25: 1.54 -1.29 -1.62; Zn 64: 0.47 -2.13 1.53; O 123: -1.51 -2.03 0.86; O 118: 0.54 2.03 2.08; O 79: 2.10 2.04 -0.66; O 74: -0.08 -0.86 2.96; O 106: 1.05 -0.02 -3.03; O 99: -2.47 1.18 2.30; In 11: -2.20 -0.93 2.67; Zn 42: 3.30 -1.32 0.47; O 125: -2.73 -1.14 -2.29; O 116: -0.55 2.77 -2.68; O 124: 1.19 -3.23 -1.82; O 93: -3.92 -0.19 0.04; O 109: 3.73 0.58 1.09; O 87: 3.54 -1.02 -1.45", "nuclei": [{"nucleus": "²H of atom 150", "is": "a hydroxyl's H", "neighbours_(and_how_many_O_each_metal_has)": "nearest O at 1.006 and 1.57 Å; its O has Zn at 1.97 Å (4 O), Zn at 2.01 Å (4 O), Zn at 2.06 Å (4 O)", "C_Q_MHz": {"r²SCAN": 0.174, "LAK": 0.169, "HSE06": 0.173}, "η": {"r²SCAN": 0.07, "LAK": 0.08, "HSE06": 0.08}}, {"nucleus": "¹⁷O of atom 110", "is": "a hydroxyl's O", "neighbours_(and_how_many_O_each_metal_has)": "Zn at 1.97 Å (4 O), Zn at 2.01 Å (4 O), Zn at 2.06 Å (4 O); H at 1.006 Å", "from_the_defect_Å": 1.01, "in_the_perfect_film": "Zn at 1.91 Å (4 O), Zn at 1.94 Å (4 O), Zn at 1.95 Å (4 O), Zn at 2.11 Å (4 O)", "moved_from_there_Å": 0.19, "in_the_perfect_film_in_r²SCAN": {"C_Q_MHz": 3.78, "η": 0.03}, "C_Q_MHz": {"r²SCAN": -3.14, "LAK": -3.53, "HSE06": -3.17}, "η": {"r²SCAN": 0.54, "LAK": 0.43, "HSE06": 0.56}}, {"nucleus": "⁶⁷Zn of atom 42", "is": "the most changed metal within 4 Å", "neighbours": "O at 1.87, 1.96, 2.04, 2.07 and 2.45 Å; nearest metal Zn at 2.74 Å", "from_the_defect_Å": 3.59, "in_the_perfect_film": "O at 1.89, 1.99, 2.00, 2.02 and 2.46 Å; nearest metal Zn at 2.76 Å", "moved_from_there_Å": 0.02, "in_the_perfect_film_in_r²SCAN": {"C_Q_MHz": -20.0, "η": 0.6}, "C_Q_MHz": {"r²SCAN": -27.7, "LAK": -28.0, "HSE06": -29.0}, "η": {"r²SCAN": 0.12, "LAK": 0.12, "HSE06": 0.12}}], "other_atoms_within_4_Å": {"columns": "the atom (and its neighbours), its distance from the defect in Å, C_Q in MHz in the perfect film in r²SCAN, the same here in r²SCAN, LAK and HSE06, and η here in r²SCAN", "rows": ["O 85 (Zn4) 1.57 2.51 1.50 1.45 1.51 0.44", "Zn 16 (4 O) 2.25 20.4 16.0 16.2 16.2 0.77", "Zn 62 (4 O) 2.28 20.0 -15.8 -16.0 -16.5 0.78", "Zn 61 (4 O) 2.40 16.3 -19.1 -19.2 -20.1 0.50", "Zn 30 (4 O) 2.52 17.4 -11.1 -11.3 -11.5 0.91", "Zn 25 (4 O) 2.58 15.2 12.5 12.9 13.0 0.65", "Zn 64 (4 O) 2.66 20.7 19.7 20.1 -20.6 1.00", "O 123 (In2Zn2) 2.68 -3.06 -2.86 -2.73 -3.04 0.84", "O 118 (In2Zn2) 2.96 2.90 2.16 2.10 2.17 0.88", "O 79 (InZn3) 3.00 -3.51 -3.56 -3.39 -3.75 0.30", "O 74 (In2Zn2) 3.08 2.64 2.31 2.20 2.44 0.60", "O 106 (Zn4) 3.21 3.30 3.91 3.67 4.04 0.30", "O 99 (InZn3) 3.58 -3.23 -2.90 -2.80 -3.06 0.37", "In 11 (5 O) 3.58 128 157 154 165 0.56", "O 125 (In2Zn2) 3.74 1.71 2.05 1.89 2.09 0.73", "O 116 (Zn3, was Zn4) 3.89 -1.95 3.25 3.04 3.40 0.70", "O 124 (InZn3) 3.89 2.58 2.36 2.27 2.44 0.83", "O 93 (InZn3) 3.93 0.46 0.47 0.40 0.53 0.36", "O 109 (Zn5, was Zn4) 3.93 -2.15 3.25 3.08 3.37 0.35", "O 87 (Zn4) 3.96 -1.43 -1.40 -1.35 -1.42 0.81"]}, "run_times": ["r²SCAN ground state, with core levels and field gradients, in VASP, 2 runs (150 to 151 atoms): 481 to 530 s each on 16 vCPUs (AMD EPYC).", "LAK ground state, with core levels and field gradients, in VASP (151 atoms): 446 s on 16 vCPUs (Intel Xeon).", "HSE06 ground state, with core levels and field gradients, in VASP (151 atoms): 2,726 s on 16 vCPUs (AMD EPYC)."]}